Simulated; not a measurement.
{"formula": "BaSi4O9", "space_group": "P321", "property": "infrared spectrum", "method": {"name": "r²SCAN, from the harmonic vibrations at Γ and the Born charges", "program": "dft", "known_error": "In our tests of r²SCAN on 200 measured infrared and Raman lines of 41 crystals, half of the frequencies were within 1.6% and nine in ten within 7%, soft ones worst, but no intensity was compared with a measurement."}, "notes": ["By symmetry, the optical modes are 19A1, seen in Raman spectra alone; 22A2, seen in infrared spectra alone; and 41E, seen in both Raman and infrared spectra.", "The lines are at their harmonic, transverse frequencies. Stability away from Γ wasn't calculated. Only some are described one by one, mostly the strongest. Intensities are areas, averaged over directions and for a mole of the formula as it's written. A relative one has the largest as 100. Brackets give the direction of the field that is absorbed. Only the main shares of the kinetic energy are given. A line with no motion named may still stretch bonds.", "The remaining notes are on the crystal's structure and ground state.", "The measured crystal that matches it was made under high pressure, and may be only metastable at normal pressure.", "A real form can lie above another if it is made at high pressure or temperature. DFT can also misrank two forms, as r²SCAN puts rutile above anatase, and hcp Co above bcc.", "The gap in r²SCAN is typically 20 to 30% too narrow, by our tests."], "structure": {"cell": {"a": 11.266, "c": 4.487}, "sites": [["Ba", "3e", 0.3343, 0, 0], ["Si", "1a", 0, 0, 0], ["Si", "2d", "1/3", "2/3", 0.9032], ["Si", "3f", 0.8188, 0, 0.5], ["Si", "6g", 0.1477, 0.6649, 0.4125], ["O", "3f", 0.5289, 0, 0.5], ["O", "6g", 0.0713, 0.1491, 0.7657], ["O", "6g", 0.1114, 0.7863, 0.33], ["O", "6g", 0.186, 0.6018, 0.1308], ["O", "6g", 0.2586, 0.7406, 0.6759]], "relaxed_in": "r²SCAN", "starting_structure": "a measured one from the Crystallography Open Database"}, "values": {"infrared_active_lines": 63, "strongest_line_cm-1": 754, "its_intensity_km_per_mol": 2032, "total_intensity_km_per_mol": 11348, "highest_polar_longitudinal_frequency_cm-1": 1105, "lines": [{"frequency_cm-1": 58, "symmetry": "E (⊥ c)", "relative_intensity": 0, "raman_active": true, "kinetic_energy": "Ba 99%"}, {"frequency_cm-1": 400, "symmetry": "E (⊥ c)", "relative_intensity": 52, "raman_active": true, "kinetic_energy": "O 51%, Si 49%"}, {"frequency_cm-1": 518, "symmetry": "A2 (∥ c)", "relative_intensity": 24, "raman_active": false, "kinetic_energy": "O 55%, Si 45%"}, {"frequency_cm-1": 754, "symmetry": "E (⊥ c)", "relative_intensity": 100, "raman_active": true, "kinetic_energy": "Si 58%, O 42%", "motion": "stretches Si–O"}, {"frequency_cm-1": 888, "symmetry": "E (⊥ c)", "relative_intensity": 35, "raman_active": true, "kinetic_energy": "O 67%, Si 33%", "motion": "stretches Si–O"}, {"frequency_cm-1": 910, "symmetry": "E (⊥ c)", "relative_intensity": 54, "raman_active": true, "kinetic_energy": "O 73%, Si 27%", "motion": "stretches Si–O"}, {"frequency_cm-1": 913, "symmetry": "A2 (∥ c)", "relative_intensity": 24, "raman_active": false, "kinetic_energy": "O 73%, Si 27%", "motion": "stretches Si–O"}, {"frequency_cm-1": 972, "symmetry": "A2 (∥ c)", "relative_intensity": 44, "raman_active": false, "kinetic_energy": "O 77%, Si 23%", "motion": "stretches Si–O"}, {"frequency_cm-1": 1018, "symmetry": "E (⊥ c)", "relative_intensity": 28, "raman_active": true, "kinetic_energy": "O 71%, Si 29%", "motion": "stretches Si–O"}, {"frequency_cm-1": 1075, "symmetry": "A2 (∥ c)", "relative_intensity": 0, "raman_active": false, "kinetic_energy": "O 70%, Si 30%", "motion": "stretches Si–O"}], "all_absorbing_lines_cm-1": [58, 68, 87, 98, 113, 125, 158, 162, 167, 191, 206, 218, 231, 248, 257, 267, 284, 288, 294, 304, 333, 359, 368, 379, 392, 400, 450, 460, 463, 488, 492, 499, 505, 518, 519, 521, 529, 538, 569, 592, 602, 607, 632, 654, 686, 690, 736, 754, 778, 888, 910, 913, 927, 937, 961, 972, 973, 991, 1008, 1018, 1025, 1061, 1075], "their_relative_intensities": [0, 2, 0, 0, 1, 11, 1, 0, 0, 0, 0, 0, 0, 1, 0, 0, 2, 1, 0, 2, 0, 1, 1, 0, 14, 52, 3, 2, 1, 0, 14, 8, 2, 24, 0, 0, 3, 7, 1, 0, 14, 16, 1, 0, 3, 0, 7, 100, 4, 35, 54, 24, 12, 20, 16, 44, 3, 7, 1, 28, 15, 1, 0]}, "ground_state": {"method": "r²SCAN", "program": "dft", "energy_above_hull_meV_per_atom": 30, "magnetic_order": "none"}, "notes_on_the_results": {"notes": ["The Born charges, as means over directions and each element's atoms, are 2.75 for Ba, 3.47 for Si and −1.85 for O.", "The remaining notes are on the crystal's structure and ground state.", "The crystal's relaxation began in space group P3 with 42 atoms in the primitive cell, and ended within 0.03 Å of the higher symmetry of space group P321.", "Another structure of this formula, one from the Materials Project in space group P-6c2, lies 21 meV per atom below the crystal."]}, "run_times": {"this_property": ["r²SCAN DFPT Γ-point phonons, permittivity and Born charges with their ground state (42 atoms, 20 k-points): 46 min on 16 vCPUs (AMD EPYC)."]}}